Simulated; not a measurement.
{"formula": "Li3HfV2S6", "space_group": "C2/m", "property": "refractive index and optical absorption", "method": {"name": "r²SCAN by independent particles, moved to HSE06's gap, without excitons, local fields, phonons or spin–orbit coupling", "program": "dft", "known_error": "We have no test on magnets, and in our tests on 54 other crystals with direct gaps over 1.2 eV, it missed the refractive index measured below the gap by 3% on average."}, "notes": ["HSE06 can open a false gap in a magnetic chalcogenide, pnictide or intermetallic compound of V, Cr, Fe, Co or Ni that is really a metal, or make a real gap far too wide: in one of our tests three times the measured one.", "The onsets share the error of HSE06's gap. In our tests on 44 magnetic insulators of 3d metals, HSE06 missed the measured gap, mostly an edge of absorption, by 0.7 eV on average, and was usually too wide.", "The remaining notes are on the crystal's structure and ground state.", "r²SCAN can choose the wrong magnetic order, or give one to a crystal that really has none."], "caution": "Some of these results are doubtful; see the notes after them.", "structure": {"cell": {"a": 6.212, "b": 10.578, "c": 6.444, "beta": 108.79}, "sites": [["Li", "2a", 0, 0, 0], ["Li", "4g", 0, 0.3287, 0], ["Hf", "2d", 0, 0.5, 0.5], ["V", "4h", 0, 0.157, 0.5], ["S", "4i", 0.2444, 0, 0.7422], ["S", "8j", 0.2551, 0.1708, 0.2676]], "relaxed_in": "r²SCAN", "starting_structure": "a calculated one from the Alexandria database"}, "values": {"refractive_index_at_long_wavelengths": 2.85, "electronic_permittivity": 8.1, "refractive_index_at_589_nm": 2.64, "refractive_index_at_589_nm_by_polarisation": {"along b": 2.23, "nearly perpendicular to the ab plane": 2.59, "at 8° from a": 3.04}, "birefringence_at_long_wavelengths": 0.787, "birefringence_at_589_nm": 0.807, "abbe_number": null, "onset_of_direct_absorption_at_1_per_μm_eV": 1.18, "onset_above_band_gap_eV": 0.03, "onset_of_direct_absorption_at_10_per_μm_eV": 1.38, "direct_absorption_at_589_nm_per_μm": 0, "efficiency_of_an_ideal_solar_cell_0.5_μm_thick_by_direct_absorption_percent": 26.5}, "ground_state": {"method": "r²SCAN", "program": "dft", "energy_above_hull_meV_per_atom": 0, "magnetic_order": "antiferromagnetic"}, "notes_on_the_results": {"notes": ["Every transition is moved up by 0.74 eV, which makes the least direct gap 1.17 eV, as in HSE06. That is also its band gap, to within 0.02 eV.", "The transition across r²SCAN's least direct gap is weak: its Kane energy 2|p|²/m is 0.03 eV, as a mean over polarisations. No transition at that point up to 3.0 eV higher has a mean Kane energy of 1 eV.", "Some polarisation reaches 1 per μm at 1.17 eV, and at 1.34 eV all of them do, a spread of 0.17 eV. The first polarisation lies at 29° from b and the last at 44° from c, 78° apart.", "Up to 8 eV, the mean ε₂, smoothed by 0.1 eV, has peaks of 6.3 at 1.5 eV, 5.0 at 3.0 eV, 7.3 at 4.8 eV and 8.7 at 5.8 eV.", "The mean index rises by 0.9817 from 656 to 486 nm, for an Abbe number of 1.7, which doesn't count, since the crystal absorbs at or near those wavelengths.", "Sunlight (AM1.5G) offers 42.3 mA/cm² above the band gap of 1.15 eV, of which a film 500 nm thick on a mirror, with no reflection at its front, absorbs 33.7. With only the radiative loss of a perfect absorber with that gap, a film's efficiency would be 26.5%. That is as uncertain as the absorption near the edge.", "The shift exceeds the gap that it corrects, so the strength of the absorption near the edge is uncertain. Where that absorption is strong, the index is uncertain too, even at long wavelengths. In a magnet one shift for all transitions is crude, and those within an ion's own shell, which colour many such crystals, are missing. Its magnetic order, with its orbitals, has less symmetry than the given structure, and so adds to any difference between polarisations. Domains, or warmth, would average that part out.", "The remaining notes are on the crystal's structure and ground state.", "In its magnetic order, a distortion strains the crystal by up to 0.3% and shifts atoms by up to 0.02 Å, which is averaged out in the structure that is given.", "Without a U, the gap in r²SCAN of a compound with moments on an open d shell can be several times too narrow."]}, "run_times": {"this_property": ["HSE06 single point with band energies (24 atoms, 24 k-points, bands at 5 k-points, spin-polarised): 51 s on 16 vCPUs (AMD EPYC).", "r²SCAN single point with independent-particle optics (24 atoms, 96 k-points, 208 bands, k·p interpolation between the k-points, spin-polarised): 71 s on 16 vCPUs (AMD EPYC).", "r²SCAN single point with independent-particle optics (24 atoms, 96 k-points, 1 k-point for the optics, 59 empty bands, spin-polarised): 46 s on 16 vCPUs (AMD EPYC).", "Together these used 45 vCPU-minutes."]}}